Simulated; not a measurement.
{"formula": "SrCaMg2Cl8", "space_group": "P2/m", "property": "band gap", "method": {"name": "HSE06, without phonons or spin–orbit coupling, but for the values that name the coupling", "program": "dft"}, "notes": ["Coordinates of k are in the reciprocal axes of the conventional cell."], "structure": {"cell": {"a": 6.057, "b": 7.896, "c": 6.327, "beta": 90.8}, "sites": [["Sr", "1a", 0, 0, 0], ["Ca", "1b", 0, 0.5, 0], ["Mg", "2l", 0.5, 0.2544, 0.5], ["Cl", "2m", 0.2822, 0, 0.6407], ["Cl", "2n", 0.2756, 0.5, 0.6528], ["Cl", "4o", 0.2609, 0.2617, 0.1783]], "relaxed_in": "r²SCAN+rVV10", "starting_structure": "a calculated one from the Alexandria database"}, "values": {"band_gap_eV": 6.1, "gap_type": "indirect", "valence_top_at": "zone-boundary point k = (0.5, 0, 0)", "conduction_bottom_at": "Γ", "least_direct_gap_eV": 6.14, "least_direct_gap_at": "Γ", "band_gap_with_spin_orbit_eV": 6.1}, "ground_state": {"method": "r²SCAN+rVV10", "program": "dft", "energy_above_hull_meV_per_atom": 61, "band_gap_eV": 5.28, "magnetic_order": "none"}, "notes_on_the_results": {"notes": ["Spin–orbit coupling doesn't change the gap in r²SCAN on this structure, and so is taken not to change HSE06's."], "on_the_method": {"known_error": "In our tests on 19 halides to which it gave over 6 eV, HSE06 was 2 eV narrower than the measured gap on average."}}, "run_times": {"this_property": ["HSE06 single point with band energies (12 atoms, 3×3×3 k-mesh, bands at 7 k-points): 8 s on 16 vCPUs (AMD EPYC).", "r²SCAN single point, 2 runs (12 atoms): 4 s (36 k-points) and 9 s (120 k-points) on 4 vCPUs (AMD EPYC).", "r²SCAN single point with band energies (12 atoms, 36 k-points, bands at 99 k-points): 34 s on 16 vCPUs (Intel Xeon).", "r²SCAN single point with band energies (12 atoms, 36 k-points, bands at 21 k-points): 6 s on 4 vCPUs (AMD EPYC).", "r²SCAN+SOC single point with band energies (12 atoms, 36 k-points, with a search for the band edges over many further k-points): 12 s on 16 vCPUs (Intel Xeon).", "Together these used 16 vCPU-minutes.", "Of these, the runs added for a study of the band edges with spin–orbit coupling (methods run: r²SCAN, r²SCAN+SOC) used 14 vCPU-minutes.", "A calculation may also rest on runs that weren't added for it."]}}